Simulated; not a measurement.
{"formula": "SrLaAsSe", "space_group": "R3m", "property": "band gap", "method": {"name": "HSE06, without phonons or spin–orbit coupling, but for the values that name the coupling", "program": "dft", "known_error": "In our tests on 150 semiconductors to which it gave 1 to 4 eV, HSE06 missed the measured gap by 0.3 eV on average, and was up to about 1 eV too narrow in ionic ones."}, "notes": ["In our tests on 16 gaps under 4 eV, HSE06 with the coupling was 0.2 eV narrower than measured on average, and it can be 1 eV narrower in an ionic crystal.", "Coordinates of k are in the reciprocal axes of the conventional cell."], "values": {"band_gap_eV": 1.36, "gap_type": "indirect", "valence_top_at": "Γ", "conduction_bottom_at": "zone-boundary point k = (0, 0.5, 1)", "least_direct_gap_eV": 1.71, "least_direct_gap_at": "zone-boundary point k = (0, 0.5, 1)", "band_gap_with_spin_orbit_eV": 1.27}, "structure": {"cell": {"a": 4.402, "c": 21.583}, "sites": [["Sr", "3a", 0, 0, 0], ["La", "3a", 0, 0, 0.4933], ["As", "3a", 0, 0, 0.753], ["Se", "3a", 0, 0, 0.2456]], "relaxed_in": "r²SCAN+rVV10", "starting_structure": "a calculated one from the Alexandria database"}, "ground_state": {"method": "r²SCAN+rVV10", "program": "dft", "energy_above_hull_meV_per_atom": 65, "band_gap_eV": 1.11, "magnetic_order": "none"}, "notes_on_the_results": {"notes": ["The gap with spin–orbit coupling is HSE06's, less the 0.09 eV that the coupling takes from the gap in r²SCAN on this structure."]}, "run_times": {"this_property": ["HSE06 single point with band energies (4 atoms, 108 k-points, bands at 2 k-points): 16 s on 16 vCPUs (AMD EPYC).", "r²SCAN single point, 2 runs (4 atoms): 5 s (108 k-points) and 9 s (338 k-points) on 4 vCPUs (AMD EPYC).", "r²SCAN single point with band energies, 2 runs (4 atoms, 108 k-points): 5 s (bands at 8 k-points) and 11 s (bands at 69 k-points) on 4 vCPUs (AMD EPYC).", "r²SCAN+SOC single point with band energies (4 atoms, 108 k-points, with a search for the band edges over many further k-points): 13 s on 16 vCPUs (AMD EPYC).", "Together these used 9.7 vCPU-minutes.", "Of these, the runs added for a study of the band edges with spin–orbit coupling (methods run: r²SCAN, r²SCAN+SOC) used 5.5 vCPU-minutes.", "A calculation may also rest on runs that weren't added for it."]}}